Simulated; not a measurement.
{"formula": "NH4Fe(SO4)2·2H2O", "space_group": "P1", "property": "band gap", "method": {"name": "HSE06, without phonons or spin–orbit coupling", "program": "dft", "known_error": "In our tests on 44 magnetic insulators of 3d metals, HSE06 missed the measured gap, mostly an edge of absorption, by 0.7 eV on average, and was usually too wide."}, "notes": ["The least direct gap is taken within one spin.", "Excitations within a partly filled d shell can absorb light far below this gap.", "Coordinates of k are in the reciprocal axes of the conventional cell.", "The remaining notes are on the crystal's structure and ground state.", "r²SCAN+U+rVV10 can choose the wrong magnetic order, or give one to a crystal that really has none."], "caution": "The crystal's structure or ground state is in some doubt; see the notes after the results.", "structure": {"cell": {"a": 4.499, "b": 5.584, "c": 8.531, "alpha": 100.54, "beta": 97.92, "gamma": 97.21}, "sites": [["N", "1a", 0.0251, -0.0022, -0.0034], ["H", "1a", 0.0511, 0.6465, 0.6637], ["H", "1a", 0.1041, 0.1714, 0.0645], ["H", "1a", 0.2001, 0.8971, 0.0027], ["H", "1a", 0.3751, 0.6919, 0.6046], ["H", "1a", 0.6422, 0.3025, 0.3947], ["H", "1a", 0.8491, 0.9144, 0.0423], ["H", "1a", 0.9556, 0.0106, 0.8794], ["H", "1a", 0.9574, 0.3472, 0.328], ["Fe", "1a", 0.0098, 0.9972, 0.4948], ["S", "1a", 0.4038, 0.7022, 0.2594], ["S", "1a", 0.61, 0.2925, 0.7298], ["O", "1a", 0.1916, 0.7609, 0.6203], ["O", "1a", 0.2094, 0.895, 0.3061], ["O", "1a", 0.2277, 0.4554, 0.2374], ["O", "1a", 0.3652, 0.265, 0.5833], ["O", "1a", 0.5202, 0.7458, 0.1154], ["O", "1a", 0.4875, 0.2455, 0.8699], ["O", "1a", 0.6543, 0.726, 0.4011], ["O", "1a", 0.7848, 0.5389, 0.7507], ["O", "1a", 0.8079, 0.0983, 0.6833], ["O", "1a", 0.8185, 0.2294, 0.3687]], "relaxed_in": "r²SCAN+U+rVV10 (U = 2.5 eV on Fe)", "starting_structure": "a calculated one from the Materials Project"}, "values": {"band_gap_eV": 3.39, "gap_type": "between opposite spins", "valence_top_at": "zone-boundary point k = (0, 0, 0.5)", "conduction_bottom_at": "zone-boundary point k = (0, 0.5, 0)", "least_direct_gap_eV": 3.57, "least_direct_gap_at": "zone-boundary point k = (0, 0.5, −0.5)", "sizes_of_the_largest_moments_within_atomic_spheres_μB": {"Fe": 4.09}}, "ground_state": {"method": "r²SCAN+U+rVV10", "program": "dft", "energy_above_hull_meV_per_atom": 8, "band_gap_eV": 2.34, "magnetic_order": "ferromagnetic", "kind_of_order_is_decided_in_this_method": false}, "notes_on_the_results": {"notes": ["The valence top is in the majority spin, and the conduction bottom in the other.", "The remaining notes are on the crystal's structure and ground state.", "The magnetic order is undecided, since the lowest states are too close to rank with confidence.", "The gap depends on the order: in r²SCAN+U+rVV10 and on the same k-points, another state, with opposed spins and no net moment, has a gap that is 0.06 eV wider."]}, "run_times": {"this_property": ["HSE06 single point with band energies (22 atoms, 36 k-points, bands at 6 k-points, spin-polarised): 2.1 min on 16 vCPUs (Intel Xeon)."]}}